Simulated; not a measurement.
{"defect": "a vacancy of O", "place": "7.3 Å from the electrode's outer plane at interface 2, in the amorphous HfO₂", "stack": "amorphous HfO₂ between Ru(0001) electrodes", "series": ["A vacancy of O, in a stack of amorphous HfO₂ between Ru(0001) electrodes, by its depth"], "model": "The clean cell has 204 atoms and an area of 95 Å², with sides of 9.8 and 9.8 Å. It repeats the electrode and the oxide with no vacuum, so it's a shorted capacitor with two interfaces, whose outer planes of metal are 19.0 Å apart. The electrode is 5 atomic planes of hcp Ru(0001). It has r²SCAN's lattice. The oxide has its exact formula, with no further oxygen for the electrode. So thin a glass lies partly in layers along the electrodes. The learned potential PET-MAD melted the oxide and cooled it over 19 ps to its bulk's density, with springs that kept the electrode whole and the layers from mixing. r²SCAN took the lowest of 2 such stacks, tried 14 local disturbances on it (none of the last round lowered it by over 0.06 eV), and relaxed its atoms and period. It is one model, and a real interface has many structures. A barrier comes from a straight line through the oxide's inner potentials, extended towards the metal, though in a glass they can bend. ", "method": "Plane-wave PAW DFT, with waves that fade out about a cutoff of 510 eV and end at 561, a shifted 2×2×1 k-mesh and 0.2 eV of Gaussian smearing, extrapolated to none. The meta-GGA r²SCAN and the screened hybrid HSE06 each relaxed all the atoms, and the meta-GGA LAK is a single point on r²SCAN's structures. Each functional's last run had a search for lower electronic states, and a free spin unless a note says otherwise. A hybrid gives the oxide the widest gap of these, and is the least suited to the metal. The learned potential PET-MAD relaxed 11 starts at this site. r²SCAN relaxed 2 of the resulting forms and the unrelaxed site, and then the lowest with its ions moved as for a higher and a lower charge. HSE06 began from r²SCAN's lowest, from any near rival of another charge, from the unrelaxed site, and with those moves if a level lay near the Fermi level. Before r²SCAN's lowest form was chosen, another learned potential relaxed 64 distortions of the best so far, and r²SCAN relaxed 1 of the new forms that it gave. The lattice is the clean stack's. Every formation energy includes r²SCAN's step to a 4×4×1 mesh, which is −0.00 eV. The oxide's band edges are its bulk's in the same functional, lined up by the potential at its inner atoms. A glass's lie in the tails of its bands. The cell is neutral, so any charge on the defect comes from the electrodes, whose Fermi level sets it. Every value is for this cell's 10.5 × 10¹³ defects per cm², with no correction to a lone defect. Inside the oxide that density favours smaller charges, lowers a positive defect's levels and raises a negative one's. No value has vibrations or temperature.", "known_errors": "Against 10 measured barriers for electrons, in stacks with stoichiometric interfaces, HSE06 was 1.34 eV off on average (42% of their size), mostly too low. That failed our check, as it did no better between like cases than predicting no change. Against 8 measured barriers for electrons, in stacks with oxidised interfaces, HSE06 was 0.80 eV off on average (25% of their size), mostly too low. That failed our check, as it did no better between like cases than predicting no change. A defect's shift of the barrier had the measured sign in 9 of 9 cases in HSE06, as a median over sites, though 7 of those medians were under 0.1 eV. No formation energy or size of a shift was checked. Where this model's barriers differ from a real gate's, a defect inside the oxide can take another charge there, and its energy differs by about its charge times that. In r²SCAN, doubling the cell's area (at one k-point) lowered the formation energies of charged defects inside the oxide by 0.07 to 0.21 eV in HfO₂ (four cases, averaging 3.5% of their mean size) and by 0.4 to 0.5 eV in SiO₂ (three, 23%). It moved two in amorphous Al₂O₃ by −0.1 and +0.7 eV, the second of which had rebuilt the small cell's glass, and two at an interface by up to 0.06 eV. A harder search, from other random starts, agreed within 0.02 eV in 22 of 23 sampled cases, and lowered one O vacancy in a glass by 1.4 eV (23%). Both used only PET-MAD. Further starts from another learned potential lowered 5 of 50 cases by over 0.1 eV, by a median of 0.4 eV (19%) and up to 4.8, and the method says whether this case had those. No search annealed, so a lower form can still be missed, above all in a glass.", "notes": ["In r²SCAN Hf110 has left its site, 6.6 Å from the electrode's outer plane at interface 2, in the amorphous HfO₂, for a place 2.0 Å away and 5.6 Å from the electrode's outer plane at interface 2, in the amorphous HfO₂. So the values are of the defect together with that rearrangement.", "The values in LAK are of another structure than r²SCAN's lowest, which doesn't have the same rearrangement.", "In HSE06 the bonding also changed over 5 Å from the defect (O81–Hf202), which is particular to this model, and the bands' shifts include that dipole.", "By a continuum model that is good to about a factor of two, with a charge of +2 its periodic copies raise the formation energy by roughly 0.2 eV, against a lone defect's between the same electrodes.", "With a free spin HSE06 makes a false magnet of this electrode (0.26 μB on its average atom), so its values here have no spin.", "In LAK the spins of far atoms differ from the clean stack's, which adds noise to that energy."], "conventions": "A formation energy exchanges atoms with O₂ molecules. Edges and peaks count from the Fermi level, and the near atoms' places from the defect, with z rising through the oxide from interface 1 to 2. The barrier runs from the Fermi level to the oxide's conduction edge, and HSE06's is for its own relaxed stack. The bands' shift fades towards a far electrode because the two are shorted. A peak is one in the density of Kohn–Sham states on the oxide's atoms near the defect, between −5 and +2.8 eV, and isn't a charge transition level. An orbital of both spins that lay wholly on those atoms would count as two states. The defect's charge state counts from the clean site, and is inferred from the count of electrons, the spin and the electrode's gain of Bader electrons, where those agree. Other charge states are given if they were found within 0.7 eV in r²SCAN, or 0.35 in HSE06. The electrode's gain is a tenth to four fifths of the charge, since the oxide's polarisation offsets part of it, and its outer layer can take part. The energy of moving this site's O atom elsewhere is the vacancy's formation energy plus that of the O in its new place, in a separate cell with r²SCAN's structure, so the two don't interact. A negative scavenging energy means that the electrode's interior would take it. An O that is added at the interface often takes another's site and pushes that one along it or into the oxide, so its energy depends on this model's structure.", "the_site_in_the_clean_stack_in_r²SCAN": [{"atom": "O137", "bonds_angstrom": ["Hf 2.11", "Hf 2.12", "Hf 2.28", "Hf 2.28"], "bader_charge": -1.38}], "formation_energy_eV": {"HSE06": 4.37, "LAK": 5.07, "r²SCAN": 5.03}, "inferred_charge_state": {"HSE06": "+2", "LAK": "+2", "r²SCAN": "+2"}, "scavenging_energies_eV": {"between the electrode's inner atoms": {"HSE06": 5.44, "LAK": 6.17, "r²SCAN": 5.94}}, "moving_its_O_to_the_nearer_interface_eV": {"HSE06": 1.32, "LAK": 1.91, "r²SCAN": 1.76}, "electron_barrier_of_the_clean_interface_eV": {"HSE06": 2.63, "LAK": 2.25, "r²SCAN": 2.17}, "agreement_of_the_functionals": {"formation_energy": "the same sign in all, with a spread of 0.70 eV, or 15% of its mean size"}, "relaxed_structure": {"HSE06": {"bonds_angstrom": {"Hf80": {"O188": 2.03, "O172": 2.1, "O176": 2.13, "O203": 2.19, "O106": 2.19, "O95": 2.28, "O117": 2.31}, "Hf110": {"O91": 2.01, "O177": 2.1, "O156": 2.16, "O136": 2.22, "O149": 2.26, "O139": 2.39, "O130": 2.4, "O187": 2.54}, "Hf174": {"O175": 1.96, "O100": 1.99, "O106": 2.02, "O112": 2.06, "O184": 2.08, "O76": 2.53}, "Hf148": {"O203": 2.01, "O135": 2.06, "O162": 2.09, "O161": 2.12, "O90": 2.16, "O177": 2.2}}, "distances_across_the_vacancy_angstrom": {"Hf80–Hf174": {"now": 3.69, "clean": 3.38}, "Hf80–Hf148": {"now": 3.94, "clean": 3.47}, "Hf110–Hf174": {"now": 5.6, "clean": 3.47}, "Hf110–Hf148": {"now": 4.13, "clean": 3.47}, "Hf80–Hf110": {"now": 5.56, "clean": 3.84}, "Hf174–Hf148": {"now": 4.38, "clean": 3.85}}, "new_bonds_between_host_atoms_angstrom": {"O76–Hf174": 2.53, "Hf80–O95": 2.28, "Hf110–O130": 2.4, "Hf110–O136": 2.22, "Hf110–O139": 2.39, "Hf110–O187": 2.54, "Hf126–O135": 2.8, "Hf126–O187": 2.35, "Hf164–O188": 2.83}, "broken_bonds_angstrom": {"O81–Hf202": 2.97, "Hf85–O177": 3.17, "O95–Hf110": 4.5, "O105–Hf126": 3.27, "Hf110–O175": 4.05, "Hf121–O189": 2.86, "Hf126–O145": 3.26, "Hf164–O189": 3.1}, "largest_move_of_a_host_atom_angstrom": {"within 5 Å": 1.99, "beyond": 0.63}, "near_atoms_angstrom": {"O203": [0.66, -1.68, 0.62], "Hf80": [-1.52, -1.47, 0.7], "O106": [-1.11, -1.34, -1.45], "Hf148": [2.28, -0.56, 0.23], "O95": [-2.23, 0.7, 0.65], "O175": [0.18, 1.8, -1.84], "Hf174": [-1.05, 0.41, -2.45], "O161": [2.11, -0.12, -1.83], "O177": [2.25, 1.58, 0.7], "O176": [-1.02, -1.13, 2.74], "O149": [0.92, 1.31, 3.01], "O162": [2.51, -0.55, 2.3], "Hf102": [0.81, -0.68, 3.49], "O172": [-1.25, -3.48, 0.17], "O188": [-3.44, -1.42, 0.05], "O100": [-2.98, 0.83, -2.18], "O112": [0.09, -0.73, -3.72], "Hf110": [1.37, 3.15, 1.78], "O156": [-0.69, 3.04, 2.41], "O135": [3.38, -2.3, 0.01], "O91": [0.37, 4.16, 0.36], "O90": [4.32, -0.16, 0.79], "O117": [-2.74, -2.87, 2.07], "O184": [-1.09, 1.63, -4.13], "O76": [-2.33, -1.0, -4.1], "O187": [0.43, -4.19, 2.38], "O136": [3.41, 3.22, 2.65], "O130": [2.87, 4.63, 0.63], "O139": [1.27, 3.61, 4.13]}}, "r²SCAN": {"bonds_angstrom": {"Hf80": {"O188": 2.03, "O172": 2.1, "O176": 2.12, "O106": 2.16, "O203": 2.2, "O95": 2.28, "O117": 2.31}, "Hf110": {"O91": 2.01, "O177": 2.1, "O156": 2.16, "O136": 2.21, "O149": 2.25, "O130": 2.4, "O139": 2.41, "O187": 2.56}, "Hf174": {"O175": 1.96, "O100": 1.99, "O106": 2.02, "O112": 2.07, "O184": 2.08, "O76": 2.5}, "Hf148": {"O203": 2.01, "O135": 2.06, "O162": 2.08, "O161": 2.1, "O90": 2.16, "O177": 2.21}}, "distances_across_the_vacancy_angstrom": {"Hf80–Hf174": {"now": 3.66, "clean": 3.37}, "Hf110–Hf174": {"now": 5.54, "clean": 3.45}, "Hf80–Hf148": {"now": 3.93, "clean": 3.47}, "Hf110–Hf148": {"now": 4.13, "clean": 3.47}, "Hf80–Hf110": {"now": 5.55, "clean": 3.84}, "Hf174–Hf148": {"now": 4.38, "clean": 3.86}}, "new_bonds_between_host_atoms_angstrom": {"O76–Hf174": 2.5, "Hf80–O95": 2.28, "Hf110–O130": 2.4, "Hf110–O136": 2.21, "Hf110–O139": 2.41, "Hf110–O187": 2.56, "Hf126–O135": 2.79, "Hf126–O187": 2.35, "Hf164–O188": 2.82}, "broken_bonds_angstrom": {"Hf85–O177": 3.06, "O95–Hf110": 4.48, "O105–Hf126": 3.18, "Hf110–O175": 3.96, "Hf115–O178": 2.9, "Hf126–O145": 3.18, "Hf164–O189": 3.07}, "largest_move_of_a_host_atom_angstrom": {"within 5 Å": 1.98, "beyond": 0.49}}, "r²SCAN's other form, which is the lowest in LAK": {"bonds_angstrom": {"Hf80": {"O188": 2.0, "O172": 2.05, "O176": 2.08, "O203": 2.12, "O106": 2.18, "O117": 2.25, "O95": 2.65}, "Hf110": {"O91": 1.96, "O177": 2.09, "O156": 2.13, "O95": 2.16, "O149": 2.16, "O175": 2.25}, "Hf174": {"O100": 1.96, "O106": 2.0, "O175": 2.0, "O184": 2.07, "O112": 2.07, "O76": 2.54}, "Hf148": {"O203": 1.99, "O135": 2.01, "O162": 2.09, "O161": 2.1, "O90": 2.14, "O177": 2.16}}, "distances_across_the_vacancy_angstrom": {"Hf80–Hf174": {"now": 3.68, "clean": 3.37}, "Hf110–Hf174": {"now": 3.77, "clean": 3.45}, "Hf80–Hf148": {"now": 3.89, "clean": 3.47}, "Hf110–Hf148": {"now": 3.61, "clean": 3.47}, "Hf80–Hf110": {"now": 4.06, "clean": 3.84}, "Hf174–Hf148": {"now": 4.33, "clean": 3.86}}, "new_bonds_between_host_atoms_angstrom": {"Hf80–O95": 2.65, "Hf126–O187": 2.26}, "broken_bonds_angstrom": {"O81–Hf202": 2.88, "O105–Hf126": 3.19, "Hf115–O178": 3.09, "Hf121–O189": 2.85, "Hf126–O145": 3.3, "Hf164–O189": 3.12}, "largest_move_of_a_host_atom_angstrom": {"within 5 Å": 0.75, "beyond": 0.56}}}, "other_minima_without_the_electronic_search": {"HSE06": [{"eV_higher": 0.18}], "r²SCAN": [{"eV_higher": 0.05}]}, "electrons": {"HSE06": {"oxide_edges_nearest_the_defect_in_the_clean_stack_eV": {"valence": -3.05, "conduction": 2.5}, "those_edges_as_the_layer_of_defects_shifts_them_eV": {"valence": -3.38, "conduction": 2.17}, "peaks_that_it_adds_in_that_gap": "none found", "bader_electrons_gained_by_the_electrode": 0.79, "bader_charges": {"Hf80": 2.79, "Hf110": 2.74, "Hf174": 2.68, "Hf148": 2.74}, "their_changes_from_the_clean_stack": {"Hf80": 0.0, "Hf110": -0.04, "Hf174": -0.04, "Hf148": -0.01}, "shift_of_the_oxide's_bands_eV_by_distance_from_that_interface": {"4 Å": -0.2, "7 Å": -0.33, "10 Å": -0.17, "13 Å": -0.18, "15 Å": -0.14}}, "LAK": {"oxide_edges_nearest_the_defect_in_the_clean_stack_eV": {"valence": -2.45, "conduction": 2.13}, "those_edges_as_the_layer_of_defects_shifts_them_eV": {"valence": -2.96, "conduction": 1.62}, "peaks_that_it_adds_in_that_gap": "none found", "bader_electrons_gained_by_the_electrode": 0.81, "bader_charges": {"Hf80": 2.77, "Hf110": 2.74, "Hf174": 2.69, "Hf148": 2.73}, "their_changes_from_the_clean_stack": {"Hf80": -0.02, "Hf110": -0.04, "Hf174": -0.03, "Hf148": -0.03}, "spin_on_the_near_atoms_muB": 0.0, "shift_of_the_oxide's_bands_eV_by_distance_from_that_interface": {"4 Å": -0.26, "7 Å": -0.51, "10 Å": -0.33, "13 Å": -0.28, "15 Å": -0.17}}, "r²SCAN": {"oxide_edges_nearest_the_defect_in_the_clean_stack_eV": {"valence": -2.38, "conduction": 2.07}, "those_edges_as_the_layer_of_defects_shifts_them_eV": {"valence": -2.75, "conduction": 1.69}, "peaks_that_it_adds_in_that_gap": "none found", "bader_electrons_gained_by_the_electrode": 0.76, "bader_charges": {"Hf80": 2.74, "Hf110": 2.69, "Hf174": 2.64, "Hf148": 2.69}, "their_changes_from_the_clean_stack": {"Hf80": 0.0, "Hf110": -0.04, "Hf174": -0.04, "Hf148": -0.02}, "spin_on_the_near_atoms_muB": 0.0, "shift_of_the_oxide's_bands_eV_by_distance_from_that_interface": {"4 Å": -0.2, "7 Å": -0.37, "10 Å": -0.21, "13 Å": -0.16, "15 Å": -0.12}}}, "run_times": ["search of the defect's forms with the learned potential PET-MAD, 3 runs (203 to 205 atoms): 267 to 344 s each on 16 vCPUs (AMD EPYC).", "relaxation with r²SCAN, 21 runs (203 to 205 atoms): 102 to 1,524 s each on 16 vCPUs (AMD EPYC, Intel Xeon).", "single point with r²SCAN, 9 runs (203 to 205 atoms): 329 to 1,947 s each on 16 vCPUs (AMD EPYC, Intel Xeon).", "relaxations with a learned potential, and not DFT, 3 runs (203 to 205 atoms): 6 to 13 s each on one shared H100.", "single point with HSE06, 6 runs (203 to 205 atoms): 61 to 1,235 s each on one H200.", "relaxation with HSE06 (204 atoms): 37 s on one H100.", "relaxation with HSE06, 4 runs (203 to 204 atoms): 26 to 49 s each on one H200.", "single point with LAK, 5 runs (203 to 205 atoms): 1,707 to 6,884 s each on 16 vCPUs (AMD EPYC).", "survey of an interstitial's places with the learned potential PET-MAD, 2 runs (205 atoms): 71 to 101 s each on 16 vCPUs (AMD EPYC, Intel Xeon).", "single point with PBEsol, 3 runs (204 to 205 atoms): 479 to 1,218 s each on 16 vCPUs (AMD EPYC).", "single point with HSE06 (205 atoms): 74 s on one H100."]}